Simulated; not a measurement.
{"formula": "CaPdSi", "space_group": "P2_1/c", "property": "surface energy and work function", "of": {"face": "(0 0 1)", "termination": "Si, with Ca at 0.48 Å beneath it as cut"}, "method": {"name": "r²SCAN on a slab", "program": "dft", "known_error": "In our r²SCAN tests, work functions were 0.2 eV too low on average and up to 0.7 (37 faces of 16 crystals), and five elements' mean surface energies within 21% of measurement; compounds' are untested."}, "notes": ["The surface stress is rough: in our test on one face of a metal, it went from 0.8 to 1.9 N/m with the mesh and the thickness.", "The cut breaks 17.7 Ca–Si (3.08 to 3.17 Å), 11.8 Ca–Pd (2.92 to 3.30 Å), 5.9 Pd–Si (2.43 Å), 3.0 Ca–Ca (3.46 Å) and 3.0 Pd–Pd (2.91 Å) bonds per nm², for the two new faces together.", "The slab is bare and stoichiometric. A learned potential (PET-OMat) chose its cut and starting positions, from which r²SCAN relaxed it. A reconstruction may have been missed, and no other thickness was tried."], "caution": "The crystal's structure or ground state is in some doubt; see the notes after the results.", "values": {"surface_energy_J_per_m2": 1.28, "work_function_eV": 3.67, "tensile_surface_stress_averaged_over_directions_N_per_m": 1.5, "outer_atoms_move_out_from_slab_middle_A": {"Si": -0.14}}, "structure": {"cell": {"a": 5.883, "b": 5.752, "c": 7.767, "beta": 116.54}, "sites": [["Ca", "4e", 0.2038, 0.1284, 0.3845], ["Pd", "4e", 0.3862, 0.6121, 0.3119], ["Si", "4e", 0.2184, 0.6191, 0.5464]], "relaxed_in": "r²SCAN", "starting_structure": "a calculated one from the Materials Project", "slab": {"atoms": 24, "thickness_A": 13.9, "surface_cell": {"a": 5.75, "b": 5.88, "gamma": 90.0}}}, "ground_state": {"method": "r²SCAN", "program": "dft", "energy_above_hull_meV_per_atom": 7, "magnetic_order": "none"}, "notes_on_the_results": {"notes": ["Another cut of this face gives 1.25 J/m².", "The remaining notes are on the crystal's structure and ground state.", "Learned potentials relaxed some other structures of this formula and put them higher, and DFT didn't calculate them, so one may still be lower."]}, "run_times": {"this_property": ["The learned potential PET-OMat, first guess at the structure, which DFT may not use (12 atoms): 10 s on 4 vCPUs (AMD EPYC).", "The learned potential PET-OMat, screening and relaxations of candidate slabs, 3 runs (at most 112 atoms): from 44 s (1 face) to 3.8 min (16 faces) on 16 vCPUs (AMD EPYC), summing to 5.3 min.", "r²SCAN relaxation in a fixed cell, 5 runs (24 atoms, cell with vacuum, 5 steps): from 28 s to 51 s (both of those: 35 k-points) on 16 vCPUs (AMD EPYC), summing to 3.1 min.", "r²SCAN single point, 8 runs: from 24 s (12 atoms, 910 k-points) to 69 s (24 atoms, 80 k-points, cell with vacuum) on 16 vCPUs (AMD EPYC), summing to 5.4 min.", "Together these used 3.7 vCPU-hours.", "These runs were for 5 cuts of its faces together."]}}